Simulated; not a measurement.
{"formula": "Ru3IrGa4", "space_group": "Pmmm", "property": "Mössbauer parameters", "of": {"nucleus": "99Ru"}, "method": {"name": "r²SCAN", "program": "dft", "known_error": "In our tests its isomer shifts missed 11 measured ones by 0.06 mm/s on average, of a range of 1.9."}, "notes": ["The parameters are for atoms at rest. Velocities are for the γ ray of 89.4 keV. The coupling is eQVzz, for the excited level's tabulated quadrupole moment Q of +231 mb (Stone, IAEA, INDC(NDS)-0833, 2021). A site's number counts its element's sites in the structure's order.", "The hyperfine field rests on the calculated magnetic order, leaves out its orbital and dipolar parts, which can be as large, and isn't given as a value. In our tests on two oxides, with parallel spins, it was 0.9 and 2.9 times the measured one.", "The isomer shift is against Ru metal, from the density at the nucleus by a straight line that is fitted to the measured shifts of 11 sites. Four of those are complex ions, which we calculated in salts of our own choice. We haven't compared this nucleus's calculated couplings with measured ones.", "Spin–orbit coupling is left out, which can move the gradients at and beside Ir. In our tests it moved some heavy elements' by next to nothing, and Bi's in Bi₂Se₃ by over half.", "The gradients are those of the magnetic state, whose order, uneven filling of the orbitals or slight distortion can give a site a gradient or an asymmetry that the structure's symmetry forbids."], "caution": "Some of these results are doubtful; see the notes after them.", "values": {"sites": {"Ru1": {"isomer_shift_mm_per_s": -0.59, "quadrupole_coupling_mm_per_s": 0.05, "contact_hyperfine_field_T": null}, "Ru2": {"isomer_shift_mm_per_s": -0.61, "quadrupole_coupling_mm_per_s": -0.12, "Vzz_1e21_V_per_m2": -1.51, "asymmetry": 0.13, "Vzz_axis": "along a", "contact_hyperfine_field_T": null}}, "mean_isomer_shift_mm_per_s": -0.6}, "structure": {"cell": {"a": 2.999, "b": 4.25, "c": 8.5}, "sites": [["Ru", "1a", 0, 0, 0], ["Ru", "2r", 0, 0.5, 0.2518], ["Ir", "1c", 0, 0, 0.5], ["Ga", "1f", 0.5, 0.5, 0], ["Ga", "1h", 0.5, 0.5, 0.5], ["Ga", "2s", 0.5, 0, 0.2463]], "relaxed_in": "r²SCAN", "starting_structure": "a calculated one from the Alexandria database"}, "ground_state": {"method": "r²SCAN", "program": "dft", "energy_above_hull_meV_per_atom": 12, "magnetic_order": "ferromagnetic", "kind_of_order_is_decided_in_this_method": false}, "notes_on_the_results": {"notes": ["At Ru1, a coarser mesh of k-points changes the quadrupole coupling by 0.02 mm/s.", "So its gradient, in 10²¹ V/m², isn't given as a value: Vzz = +0.63 along a and η = 0.83.", "At Ru1 the calculation gives a contact hyperfine field of −1.9 T, counted as positive along the crystal's net spin moment.", "At Ru2, a coarser mesh of k-points changes the quadrupole coupling by 0.01 mm/s.", "At Ru2 the calculation gives a contact hyperfine field of −1.4 T, counted as positive along the crystal's net spin moment.", "By Löwdin's projections, Ru1's d orbitals hold 7.54 electrons, and dxy + dx²−y² − (dxz + dyz)/2 − dz² is +0.02, with z along the axis of Vzz; Ru2's d orbitals hold 7.55 electrons, and dxy + dx²−y² − (dxz + dyz)/2 − dz² is −0.02, with z along the axis of Vzz. These counts move charge from anions to cations, so they compare only between sites with like neighbours, and to about 0.03 electron. A positive imbalance makes Vzz more positive, but uneven p orbitals, which aren't counted, often outweigh it.", "The remaining notes are on the crystal's structure and ground state.", "The magnetic order is undecided, since the lowest states are too close to rank with confidence. DFT often gives a metal weak moments that the real one lacks, so this one's may not be real."]}, "run_times": {"this_property": ["r²SCAN single point with electric field gradients, 2 runs (8 atoms, spin-polarised): 64 s (1,728 k-points) and 71 s (3,528 k-points) on 16 vCPUs (AMD EPYC).", "r²SCAN single point (8 atoms, 768 k-points, spin-polarised): 43 s on 16 vCPUs (AMD EPYC).", "Together these used 47 vCPU-minutes."]}}